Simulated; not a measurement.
{"what": "Modifying a surface, as before an etch: added F, on bare Au(100)", "coverage": "4 F atoms in the cell, which is 3.0 per nm², or 1/4 for each (1×1) cell of the unreconstructed face", "series": "The coverage changes, through 1, 4, 8, 12, 16, 24 and 32 in the cell.", "method": "Plane-wave PAW DFT in our DFT code, with a smooth cutoff centred on 570 eV, a Γ-centred 3×3 mesh, a dipole correction, and Gaussian smearing of 0.2 eV, extrapolated to zero. Slabs and gases were relaxed in r²SCAN+rVV10. RPBE and rev-vdW-DF2 are single points on the r²SCAN+rVV10 structures and lattice, and of those only rev-vdW-DF2 has dispersion. The cell keeps the untreated lattice, so a modified layer can be strained. Energies have no zero-point, thermal or spin–orbit terms, and none is a barrier. Each slab's energy had a search for lower electronic states, spin-polarised ones included. Each gas is the lowest of a few shapes, in each functional's own lowest spin, which needn't be the measured ground state.", "starting_surface": "Au₈₀, over 134.5 Å². The slab was cut from the bulk crystal, with 5 atomic layers. The lowest 2 are held at the bulk's places. It lacks any reconstruction that needs a larger cell or another number of atoms, which the real clean face can have.", "search": "Basin hopping with short anneals, on the learned potentials PET-MAD-XS and PET-MAD-S (1.6), which have no spin, tried 8,111 structures, with the added atoms on the surface, in its bonds and beneath it. The lowest structures with other added elements were also tried here, first on a learned potential. The surface's own atoms could move, but none was added or lost. A structure didn't count if a molecule had come off, if two like added atoms had bonded, if one lay among the held atoms, or if it stood over 6 Å above the starting top. DFT calculated 16 of them and relaxed 10, with PET-MAD-S choosing the optimiser's steps. DFT ranked them without spin, apart from the few that had a search for lower states. The lowest in this cell needn't be the real surface's form, nor one that it can reach.", "known_errors": "This kind's check against measurements passed for structures, and missed for energies and levels. In r²SCAN+rVV10, 25 bond lengths of adatoms on metals, Si and Ge were off by a mean 1.3% (0.03 Å), and the commonest site was right in all 30 layers, though for I on Ni(100) the lowest structure was a rebuilt one, and not the measured overlayer. It overbound H, O, Cl and I on metals by a mean 12% of the bond to the free atom (0.41 eV in 14 cases, against a mark of 8%), and by 28% in the four with a halogen. On those 14, rev-vdW-DF2 erred by 12% and RPBE by 5%. They take the lowest calculated coverage, which can be below the measured one. In r²SCAN+rVV10, eight changes of a work function, ionisation energy or electron affinity were off by a mean 38% (0.51 eV, against a mark of 25%), and 11 of 12 measured signs were right. The largest error was 87% (2.6 eV), for O on diamond, where the search found a rebuilt layer that the real surface needn't have. Against nine measured enthalpies of reactions among main-group gases, the bare electronic energies were off by a mean 2% (0.16 eV) in r²SCAN+rVV10, 8% in RPBE, 5% in rev-vdW-DF2 and 2% in HSE06. Against four of tungsten's fluorides, which also lack spin–orbit coupling, r²SCAN+rVV10 overbound by a mean 7% (0.9 eV). Removal energies haven't been checked against measurements, and aren't etch rates. They can jump by several eV between coverages, with how well the hole heals. Of about 1,600 whose remaining atoms another calculation also reached, a fifth were over 10% lower with the rest in its lowest known form. RPBE's removal energies can be far below the others'. In one test each on Si, TiN and HfO₂, relaxing the slabs in RPBE at its own volume raised them by 1, 5 and 19% (up to 0.65 eV), which closed under a fifth of that difference. A second search, twice as hard and from another seed, ended over 0.05 eV a cell above or below the first in 3 of 78 plain overlayers, and in 33 of 76 rebuilt layers. Those 33 differed by a median 3% of the mean reaction energy (0.04 eV), and four by over 10%. On the same structures and one k-point, VASP differed from our DFT code by a mean 0.7% in both 173 reaction energies (0.01 eV) and 100 removal energies (0.03 eV).", "lowest_structure_in_r²SCAN+rVV10": "The added atoms lie on the surface, and break none of its back bonds.", "reaction_energies_eV (negative is downhill)": [{"reaction": "1/2 F₂(g) → F(surface)", "mean_from_the_starting_surface": {"r²SCAN+rVV10": -2.26, "RPBE": -1.68, "rev-vdW-DF2": -2.0}, "methods_on_its_sign": "they agree", "mean_from_1_to_4_in_the_cell": {"r²SCAN+rVV10": -2.27, "RPBE": -1.7, "rev-vdW-DF2": -2.0}}, {"reaction": "F(g) → F(surface)", "mean_from_the_starting_surface": {"r²SCAN+rVV10": -3.13, "RPBE": -2.66, "rev-vdW-DF2": -3.17}, "methods_on_its_sign": "they agree"}, {"reaction": "HF(g) → F(surface) + 1/2 H₂(g)", "mean_from_the_starting_surface": {"r²SCAN+rVV10": 0.55, "RPBE": 1.02, "rev-vdW-DF2": 0.71}, "methods_on_its_sign": "they agree"}], "taking_off_an_atom": {"about": "The energy to take one atom of the surface into the gas, alone or with ligands from within 5 Å. PET-MAD-S ranked up to 12 unlike atoms that have enough within that reach, mostly with only their own and the nearest others, and DFT relaxed what the easiest of those left behind. That had no further search, so each value is an upper bound on its reaction's energy in this cell. A lone atom was taken from a modified site. Bonds and moves are net changes, since a like atom can drop into the hole. Only these products were tried.", "from_this_surface": [{"leaves_as": "Au(g)", "its_unpaired_electrons_in_r²SCAN+rVV10": 1, "energy_eV": {"r²SCAN+rVV10": 4.31, "RPBE": 2.74, "rev-vdW-DF2": 3.82}, "methods_on_the_sign": "they agree", "bonds_cut": {"Au–Au": 7, "Au–F": 1}, "net_bonds_gained_by_the_rest": {"Au–F": 1}, "atoms_tried": 1, "largest_move_of_the_rest_Å": 1.43}, {"leaves_as": "AuF(g)", "its_unpaired_electrons_in_r²SCAN+rVV10": 0, "energy_eV": {"r²SCAN+rVV10": 4.11, "RPBE": 2.25, "rev-vdW-DF2": 3.49}, "methods_on_the_sign": "they agree", "bonds_cut": {"Au–Au": 7, "Au–F": 1}, "its_ligands": "It had 1 of its 1 ligand already.", "atoms_tried": 2, "largest_move_of_the_rest_Å": 0.18}], "from_the_starting_surface": [{"leaves_as": "Au(g)", "its_unpaired_electrons_in_r²SCAN+rVV10": 1, "energy_eV": {"r²SCAN+rVV10": 4.23, "RPBE": 2.85, "rev-vdW-DF2": 3.81}, "methods_on_the_sign": "they agree", "bonds_cut": {"Au–Au": 8}, "atoms_tried": 1, "largest_move_of_the_rest_Å": 0.12}]}, "the_modified_layer": {"about": "All in r²SCAN+rVV10, as means over each group. For the surface's own atoms, two numbers are the values before and after the modification. Bonds are judged by distance. A back bond joins two of the starting surface's atoms, other than H and terminal groups, and counts as broken once it's 25% longer or another atom has gone into it. ICOHP (more negative for a stronger covalent bond, and not a bond energy) and the bond order ICOBI come from our DFT code's own, still provisional projection, and compare only between bonds of the same elements. Bader's charges are left out where their basins are in doubt. Löwdin's depend on the projection, and show only trends.", "added_atoms": [{"atoms": "4 F, bonded to 2 Au", "height_over_those_Å": 1.41, "Bader_charge_e": -0.64, "Löwdin_charge_e": -0.63, "F–Au": {"length_Å": 2.185, "ICOHP_eV": -1.31, "ICOBI": 0.17}}], "lowest_and_highest_added_atom_over_the_starting_top_Å": [1.45, 1.46], "mean_distance_to_the_nearest_like_added_atom_Å": {"F": 4.1}, "the_surface's_atoms": [{"atoms": "8 Au, bonded to 1 F of the added atoms", "rise_Å": 0.05, "Bader_charge_e": [-0.05, 0.22], "change_of_Löwdin_charge_e": 0.24, "back_bonds_an_atom": {"before": 8.0, "kept": 8.0}, "kept_back_bonds": {"to": "Au", "length_Å": [2.891, 2.951], "ICOHP_eV": [-0.71, -0.64], "ICOBI": [0.116, 0.107]}}], "broken_back_bonds_in_the_cell": 0}, "levels_eV": {"work_function_before_and_after": {"r²SCAN+rVV10": [5.12, 6.15], "RPBE": [4.85, 5.84], "rev-vdW-DF2": [5.31, 6.27]}, "its_change": {"r²SCAN+rVV10": 1.03, "RPBE": 0.99, "rev-vdW-DF2": 0.97}}, "other_structures": {"others_that_r²SCAN+rVV10_relaxed_to_within_0.01_to_0.2_eV_a_cell": 3}, "structure": {"about": "Relaxed in r²SCAN+rVV10, in Cartesian Å, and without its 48 deepest atoms.", "cell": [[11.597, 0.0, 0.0], [0.0, 11.597, 0.0], [0.0, 0.0, 28.0]], "added": ["F 5.80 10.15 11.64", "F 2.90 1.45 11.64", "F 8.70 7.25 11.64", "F 0.00 4.35 11.64"], "others": ["Au 7.03 7.19 10.23", "Au 4.57 1.50 10.23", "Au 7.47 10.20 10.23", "Au 4.13 10.09 10.23", "Au 9.93 4.29 10.23", "Au 1.67 4.40 10.23", "Au 1.23 1.39 10.23", "Au 10.37 7.30 10.23", "Au 4.27 7.21 10.14", "Au 1.38 10.11 10.14", "Au 7.17 4.31 10.14", "Au 10.07 1.41 10.14", "Au 7.33 1.49 10.14", "Au 10.23 10.19 10.14", "Au 4.43 4.39 10.14", "Au 1.53 7.29 10.14", "Au 5.78 11.56 8.21", "Au 8.68 8.66 8.21", "Au 5.82 8.73 8.21", "Au 2.88 2.86 8.21", "Au 11.58 5.76 8.21", "Au 2.92 0.04 8.21", "Au 8.72 5.83 8.21", "Au 0.02 2.94 8.21", "Au 0.03 0.03 8.10", "Au 8.72 2.93 8.10", "Au 2.92 8.73 8.10", "Au 11.58 8.66 8.10", "Au 5.82 5.83 8.10", "Au 8.68 11.56 8.10", "Au 2.88 5.76 8.10", "Au 5.78 2.86 8.10"]}, "run_times": ["r²SCAN+rVV10 relaxation of the starting surface in our DFT code, with other functionals' single points (80 atoms): 1,830 s on 16 vCPUs (AMD EPYC).", "r²SCAN+rVV10 relaxations of a gas in our DFT code, with other functionals' single points, 6 runs (1 to 2 atoms): 29 to 1,851 s each on 8 vCPUs (AMD EPYC).", "relaxations with the treatment undone, on the learned potential PET-MAD-S (1.6): 30 s on 32 vCPUs (AMD EPYC 9755).", "r²SCAN+rVV10 relaxations of the surfaces that products leave behind, in our DFT code, with other functionals' single points, 2 runs (79 to 83 atoms): 999 to 3,116 s each on 32 vCPUs (AMD EPYC).", "basin hopping on the learned potentials PET-MAD-XS and PET-MAD-S (1.6), 2 runs (84 atoms): 862 to 984 s each on 16 vCPUs (AMD EPYC).", "r²SCAN+rVV10 relaxations of a coverage's candidates in our DFT code, with other functionals' single points (84 atoms): 3,236 s on 32 vCPUs (AMD EPYC).", "relaxations with a learned potential, and not DFT (84 atoms): 1 s on one shared H100."]}